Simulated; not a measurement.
{"layers_of": "EtCp", "formula": "C7H9", "series": "Only the coverage changes.", "abbreviations": {"EtCp": "ethylcyclopentadienyl, C7H9"}, "face": "CoAl(110)", "about": "Part of a network of reactions for the thermal atomic layer deposition of CoAl on itself. The slab was cut from the crystal at rev-vdW-DF2's lattice (a = 2.839 Å), and is 6.2 Å thick, with its lowest 50% of atoms held and Al and Co outermost. It's the face that NiAl and RhAl have lowest in rev-vdW-DF2, and its surface energy is 5% above that of CoAl's own lowest, (210), at the middle of the film's range of chemical potentials. In rev-vdW-DF2's tests of this slab with Cl, CO and an adatom, a finer k-mesh than the energies' moved an energy of adsorption by up to 0.02 eV (0.8%), a wider cell (where the site was the same) by 0.006 eV (0.3%), and more held layers by 0.04 eV (1.9%), where the percentages are of those energies' mean size. The clean slab has no moment in rev-vdW-DF2, but r²SCAN+rVV10 has a magnetic state that is 41 meV an atom lower, which isn't used.", "method": "Plane-wave PAW DFT in our DFT code. rev-vdW-DF2 made the structures and vibrations, from starts that learned potentials proposed, and r²SCAN+rVV10, optB88-vdW and RPBE are single points on those structures. optB88-vdW is close kin to rev-vdW-DF2, so their agreement shows little. RPBE has no dispersion, so it binds large fragments too weakly, to the slab and to each other. A star marks what is adsorbed. Energies are electronic, with no zero-point energy unless they say so. PET-MAD ran with D3 dispersion. The slab is Al32Co32, with its lowest 32 atoms held, in a cell of 0.91 nm² by 25 Å, with a dipole correction. Its k-mesh is 2×2 shifted for structures and 3×3 shifted for energies, which are extrapolated from a Gaussian smearing of 0.2 eV. Each energy had a search for lower electronic states. rev-vdW-DF2's also tested for a magnet, and the other methods have spin only where it found one. Each layer is the lowest that was found with every copy whole and touching the slab, and with no atom of the slab over about 1.8 Å from its site. It has to repeat with the cell, so an order that doesn't fit is missed. Copies may not come within bonding distance, of about 1.25 single bonds, except by metal, Si or B atoms, or as bare P. Nothing here tests a layer against breaking up, or against a compound of the film. The cell holds only a few copies, and some counts can't pack evenly in it. So where the binding jumps, and by how much, depends on the cell as well as on the ligand. ", "known_errors": ["Against 9 binding energies of H, O and small molecules on Ru, Rh and Ir, derived from measurements, the mean absolute error was 0.33 eV (29% of the mean size) in rev-vdW-DF2, 0.49 (43%) in r²SCAN+rVV10, 0.33 (29%) in optB88-vdW and 0.29 (25%) in RPBE. In rev-vdW-DF2, all of them were too strong. RPBE's error is mostly that of NH₃ and two alkanes, which it binds too weakly or not at all. In rev-vdW-DF2, 7 differences between them of over 0.2 eV (0.61 on average) were 25% off, and 100% had the right sign. So rev-vdW-DF2 missed our pass mark (0.2 eV and 25%, with differences under 50% off and 85% right in sign). Trends between faces are barely tested. No measured case had a halogen, a precursor or a large ligand, or was on Mo or a compound.", "Against the 7 densest layers seen in vacuum on Ru and Rh, the mean absolute error was 0.10 of a layer (17% of the mean size) in rev-vdW-DF2, 0.14 (23%) in r²SCAN+rVV10, 0.10 (17%) in optB88-vdW and 0.08 (14%) in RPBE. Ours end where one more molecule binds by under 30 kT, partly at assumed temperatures, and Cl's and Br's were 56% and 31% too dense in rev-vdW-DF2, though slow sticking may limit the measured ones. Against 2 measured falls of binding with coverage on Ru, the mean absolute error was 0.18 eV (41% of the mean size) in rev-vdW-DF2, 0.15 (34%) in r²SCAN+rVV10, 0.18 (40%) in optB88-vdW and 0.07 (16%) in RPBE. So rev-vdW-DF2 met our pass mark (20% in the layers, and 0.2 eV and 50% in the falls). No measured case was of a large ligand, or on Mo or a compound.", "For 42 random fragments and faces, a search twice as long from another seed differed by 0.010 eV a copy on average over 216 counts (4% of their mean change with coverage), and 0.24 at worst, where no atom of the slab had moved by over 0.8 Å. Where one had, it was 0.037 eV a copy on average over 69 counts (11% of their mean change with coverage), and 0.23 at worst.", "In 54 random cases with no spin in the narrower cells, VASP's r²SCAN+rVV10 gave the changes in a copy's mean energy with coverage within 0.011 eV of this program's on average (2.4% of their mean size), and 0.05 eV at worst."], "search": "At each count the learned potential PET-MAD began 64 to 96 relaxations, of ordered and random arrangements and of changes to the lowest. Another learned potential also ranked the lowest, with short anneals. DFT relaxed up to 5 of each count, and a lower one may exist.", "reaction": "7 CH4(g) → (EtCp)* + 9.5 H2(g)", "how_to_read": "A further copy's energy is the mean for those added since the row before. Structures have z from the clean slab's highest atom, and leave out H. Distances between copies leave out H.", "clean_face_in_rev-vdW-DF2": {"sides_Å": [[9.83, 0.0], [-3.28, 9.27]], "repeats_of_its_smallest_cell": 8, "work_function_eV": 5.0, "highest_atoms_Å": "Al 4.92 6.95 -2.12; Al 0.00 6.95 -2.12; Al 3.28 4.64 -2.12; Al 6.56 2.32 -2.12; Al -1.64 4.64 -2.12; Al 1.64 2.32 -2.12; Al 1.64 9.27 -2.12; Al -3.28 9.27 -2.12; Co 5.74 4.64 -2.14; Co 0.82 4.64 -2.14; Co 4.10 2.32 -2.14; Co 4.10 9.27 -2.14; Co -0.82 2.32 -2.14; Co -0.82 9.27 -2.14; Co 2.46 6.95 -2.14; Co -2.46 6.95 -2.14; Al 6.56 5.80 0.00; Al 1.64 5.79 0.00; Al 4.92 3.48 0.00; Al 8.19 1.16 0.00; Al 0.00 3.48 0.00; Al 3.28 1.16 0.00; Al 3.28 8.11 0.00; Al -1.64 8.11 0.00; Co 4.10 5.80 -0.20; Co -0.82 5.80 -0.20; Co 2.46 3.48 -0.20; Co 5.74 1.16 -0.20; Co 7.37 3.48 -0.20; Co 0.82 1.16 -0.20; Co 0.82 8.11 -0.20; Co 5.73 8.11 -0.20"}, "layers": [{"copies": 1, "per_nm²": 1.1, "each_further_copy_eV": {"rev-vdW-DF2": 5.6, "r²SCAN+rVV10": 6.33, "optB88-vdW": 5.67, "RPBE": 7.88, "range": "2.28 eV, 36% of their mean size (0.73 eV without RPBE)", "signs": "agree"}, "in_rev-vdW-DF2": {"copies_by_their_bonds": {"C to 1 Al and 1 Co; C to 1 Co (×2)": 1}, "bonds_to_the_slab_Å": {"C–Al": "2.39", "C–Co": "2.05 to 2.23"}, "mean_bader_charge_e": -0.72, "work_function_eV": 4.2, "largest_move_of_a_slab_atom_Å": 0.19, "structure_Å": "C 4.68 6.31 3.72; C 5.11 5.00 3.07; C 6.51 5.00 2.54; C 7.20 3.80 2.04; C 8.58 4.20 1.74; C 8.68 5.66 1.95; C 7.37 6.08 2.44"}}, {"copies": 2, "per_nm²": 2.2, "each_further_copy_eV": {"rev-vdW-DF2": 5.61, "r²SCAN+rVV10": 6.26, "optB88-vdW": 5.67, "RPBE": 8.39, "range": "2.78 eV, 43% of their mean size (0.65 eV without RPBE)", "signs": "agree"}, "mean_of_all_copies_eV": {"rev-vdW-DF2": 5.6, "r²SCAN+rVV10": 6.3, "optB88-vdW": 5.67, "RPBE": 8.14}, "in_rev-vdW-DF2": {"copies_by_their_bonds": {"C to 1 Al and 1 Co; C to 1 Co (×2)": 1, "C to 1 Al; C to 1 Al and 1 Co; C to 1 Co (×3)": 1}, "bonds_to_the_slab_Å": {"C–Al": "2.10 to 2.53", "C–Co": "2.05 to 2.26"}, "to_the_nearest_other_copy_Å": "3.36", "mean_bader_charge_e": -0.94, "work_function_eV": 3.83, "largest_move_of_a_slab_atom_Å": 0.2, "structure_Å": "C 4.81 6.27 3.77; C 5.26 4.94 3.16; C 6.65 4.95 2.60; C 7.34 3.78 2.06; C 8.69 4.21 1.73; C 8.79 5.66 1.96; C 7.49 6.04 2.51; C 1.21 1.17 3.11; C 2.67 1.61 3.07; C 3.52 0.94 2.01; C 3.58 -0.54 1.88; C 4.95 -0.98 1.84; C 5.82 0.24 1.84; C 4.93 1.38 1.86"}}, {"copies": 3, "per_nm²": 3.3, "each_further_copy_eV": {"rev-vdW-DF2": 6.94, "r²SCAN+rVV10": 7.67, "optB88-vdW": 6.9, "RPBE": 9.76, "range": "2.86 eV, 37% of their mean size (0.77 eV without RPBE)", "signs": "agree"}, "mean_of_all_copies_eV": {"rev-vdW-DF2": 6.05, "r²SCAN+rVV10": 6.75, "optB88-vdW": 6.08, "RPBE": 8.68}, "in_rev-vdW-DF2": {"copies_by_their_bonds": {"C to 1 Al and 2 Co; C to 1 Co (×2)": 2, "C to 1 Al; C to 1 Al and 1 Co (×2); C to 1 Co (×2)": 1}, "bonds_to_the_slab_Å": {"C–Al": "2.07 to 2.48", "C–Co": "2.05 to 2.30"}, "to_the_nearest_other_copy_Å": "3.04 to 3.17", "mean_bader_charge_e": -0.93, "work_function_eV": 3.7, "largest_move_of_a_slab_atom_Å": 0.18, "structure_Å": "C -0.79 0.55 4.49; C -0.62 2.04 4.19; C 0.38 2.33 3.10; C 0.78 1.41 2.07; C 2.09 1.88 1.55; C 2.25 3.27 2.06; C 1.25 3.42 3.08; C 1.82 6.98 4.22; C 2.21 6.88 2.74; C 0.99 7.01 1.83; C 0.17 8.20 1.89; C -1.27 7.84 1.98; C -1.31 6.38 1.80; C 0.03 5.86 1.74; C 6.46 5.18 4.65; C 5.54 4.86 3.47; C 5.92 3.59 2.75; C 5.21 2.41 2.79; C 5.89 1.37 2.03; C 7.17 1.96 1.61; C 7.14 3.39 1.97"}}, {"copies": 4, "per_nm²": 4.4, "each_further_copy_eV": {"rev-vdW-DF2": 6.54, "r²SCAN+rVV10": 7.29, "optB88-vdW": 6.41, "RPBE": 9.28, "range": "2.87 eV, 39% of their mean size (0.88 eV without RPBE)", "signs": "agree"}, "mean_of_all_copies_eV": {"rev-vdW-DF2": 6.17, "r²SCAN+rVV10": 6.89, "optB88-vdW": 6.16, "RPBE": 8.83}, "in_rev-vdW-DF2": {"copies_by_their_bonds": {"C to 1 Al and 2 Co; C to 1 Co (×2)": 2, "C to 1 Al and 1 Co; C to 1 Co (×2)": 2}, "bonds_to_the_slab_Å": {"C–Al": "2.21 to 2.23", "C–Co": "2.06 to 2.23"}, "to_the_nearest_other_copy_Å": "3.16", "mean_bader_charge_e": -0.79, "work_function_eV": 3.64, "moment_of_the_cell_μB": 0.08, "largest_move_of_a_slab_atom_Å": 0.19, "structure_Å": "C 5.09 1.78 5.42; C 4.34 1.81 4.07; C 5.26 2.21 2.96; C 5.90 1.29 2.04; C 7.12 1.95 1.54; C 7.02 3.37 1.95; C 5.87 3.44 2.84; C -0.05 1.48 5.24; C -0.59 2.40 4.14; C 0.40 2.53 3.00; C 0.80 1.44 2.12; C 2.12 1.80 1.58; C 2.34 3.22 1.93; C 1.29 3.57 2.86; C 3.23 6.11 5.24; C 2.69 7.04 4.14; C 3.68 7.16 3.00; C 4.07 6.08 2.12; C 5.40 6.43 1.58; C 5.62 7.86 1.93; C 4.57 8.20 2.86; C -1.46 6.41 5.42; C -2.21 6.44 4.08; C -1.29 6.85 2.96; C -0.65 5.92 2.04; C 0.57 6.58 1.54; C 0.46 8.00 1.95; C -0.68 8.08 2.84"}}], "denser_layers": "With 5 copies PET-MAD's relaxations left no such layer: two copies came within bonding distance (62 starts); a copy rose out of contact with the slab (2 starts). DFT didn't try that count. So the last row is where the search ended, and a real layer may saturate before or after it.", "unevenness": "In rev-vdW-DF2 these counts lie above patches of a thinner and a denser layer: 3 (0.20 eV a cell). Either the copies gather into islands, or the cell or the search missed a lower arrangement.", "whether_the_methods_agree_on_further_copies": {"margin_eV": 0.05, "on_each_member's_sign": {"agree": 4, "disagree": 0}, "on_each_pair's_order": {"agree": 5, "disagree": 1}}, "notes_on_the_results": {"doubts": ["The layer of 4 has a moment, but r²SCAN+rVV10 would make the whole slab a magnet. So that method ran without spin, and its energy includes rev-vdW-DF2's change with spin, of -0.01 eV."]}, "run_times": ["a search for a fragment's layers with the learned potential PET-MAD (144 atoms): 2,721 s on 16 vCPUs (AMD EPYC).", "anneals by molecular dynamics, and relaxations with a learned potential, and not DFT, 4 runs (80 to 128 atoms): 93 to 106 s each on one shared H100.", "relaxations with a learned potential, and not DFT, 4 runs (80 to 128 atoms): 1 to 2 s each on one shared H100.", "rev-vdW-DF2 relaxation of a slab in our DFT code, 19 runs (64 to 128 atoms): 17 to 479 s each on 16 vCPUs (AMD EPYC, Intel Xeon).", "rev-vdW-DF2 single point on a slab in our DFT code, with a search for lower electronic states, 7 runs (64 to 128 atoms): 11 to 1,950 s each on 16 vCPUs (AMD EPYC, Intel Xeon).", "r²SCAN+rVV10 single point on a slab in our DFT code, with a search for lower electronic states, 5 runs (64 to 128 atoms): 66 to 299 s each on 16 vCPUs (AMD EPYC, Intel Xeon).", "optB88-vdW single point on a slab in our DFT code, with a search for lower electronic states, 4 runs (64 to 112 atoms): 23 to 40 s each on 16 vCPUs (AMD EPYC).", "RPBE single point on a slab in our DFT code, with a search for lower electronic states, 4 runs (64 to 112 atoms): 18 to 73 s each on 16 vCPUs (AMD EPYC, Intel Xeon).", "optB88-vdW single point on a slab in our DFT code, with a search for lower electronic states (128 atoms): 1,071 s on 32 vCPUs (Intel Xeon).", "RPBE single point on a slab in our DFT code, with a search for lower electronic states (128 atoms): 431 s on 32 vCPUs (Intel Xeon)."]}